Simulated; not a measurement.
{"formula": "Zr5Al4", "space_group": "P6_3/mcm", "property": "phonon-limited electrical resistivity", "method": {"name": "An attempt at harmonic phonons and their coupling to the electrons by linear response in r²SCAN, without spin–orbit coupling", "program": "dft", "known_error": "In our tests, several metals that have been made had an imaginary phonon in PBEsol, and of the 48 that didn't, three had one in r²SCAN."}, "structure": {"cell": {"a": 8.441, "c": 5.794}, "sites": [["Zr", "4d", "1/3", "2/3", 0], ["Zr", "6g", 0.2902, 0, 0.25], ["Al", "2b", 0, 0, 0], ["Al", "6g", 0.63, 0, 0.25]], "relaxed_in": "r²SCAN", "starting_structure": "a calculated one from the Materials Project"}, "values": {"resistivity_300K_microohm_cm": null}, "ground_state": {"method": "r²SCAN", "program": "dft", "energy_above_hull_meV_per_atom": 64, "magnetic_order": "none"}, "notes_on_the_results": {"notes": ["No value is given. In r²SCAN it has an imaginary harmonic phonon, of 7.6i meV at q = (0.5, 0, 0) in the reciprocal axes of the cell that is given. The crystal may distort, or be held by its atoms' own motion, or the functional may be wrong. In that phonon, Zr has 52% of the atoms' mean square displacement and Al 48%. That displacement is 100% in the plane of a and b. Of the mean square motion between Zr and its nearest neighbours (Al and Zr), 5% is along the bonds and the rest across them."]}, "run_times": {"this_property": ["r²SCAN single point (18 atoms, 36 k-points): 10 s on 4 vCPUs (AMD EPYC).", "r²SCAN single point (18 atoms, 324 k-points): 8 s on 16 vCPUs (AMD EPYC).", "r²SCAN relaxation (18 atoms, 175 k-points, 4 steps): 9 s on 16 vCPUs (AMD EPYC).", "r²SCAN DFPT electron–phonon coupling with its ground state, Boltzmann resistivity and Eliashberg equations, stopped early after an imaginary phonon (18 atoms, 6×6×6 k-mesh, 2×2×2 q-mesh): 3.8 min on 60 vCPUs (Intel Xeon).", "Together these used 3.9 vCPU-hours."]}}